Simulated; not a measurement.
{"formula": "Ti4In3Al", "space_group": "P4/mmm", "property": "surface energy and work function", "of": {"face": "(1 0 0)", "terminations": ["Ti (out of 4 Ti), with 2 In (out of In3Al) at 1.46 Å and 4 Ti at 2.92 Å beneath it as cut", "InAl (out of In3Al), with 3 Ti (out of 4 Ti) at 1.46 Å and In3Al at 2.92 Å beneath it as cut"]}, "method": {"name": "r²SCAN on a slab", "program": "dft"}, "notes": ["The cut isn't flat, but goes round some atoms.", "The slab's two sides differ, so its energy and stress are their means, and any pair of numbers is in the order of the terminations.", "The slab is bare and stoichiometric. A learned potential (PET-OMat) chose its cut and starting positions, from which r²SCAN relaxed it, with its middle held.", "The remaining notes are on the crystal's structure and ground state.", "r²SCAN can give a metal moments that are too large, or that the real one lacks, and can choose the wrong order."], "caution": "Some of these results are doubtful; see the notes after them.", "values": {"mean_surface_energy_J_per_m2": null, "work_function_eV": null}, "structure": {"cell": {"a": 2.936, "c": 17.036}, "sites": [["Ti", "2g", 0, 0, 0.1289], ["Ti", "2g", 0, 0, 0.3885], ["In", "1c", 0.5, 0.5, 0], ["In", "2h", 0.5, 0.5, 0.2584], ["Al", "1d", 0.5, 0.5, 0.5]], "relaxed_in": "r²SCAN", "starting_structure": "a calculated one from the Alexandria database", "slab": {"atoms": 32, "thickness_A": 11.7, "surface_cell": {"a": 2.95, "b": 17.04, "gamma": 90.0}}}, "ground_state": {"method": "r²SCAN", "program": "dft", "energy_above_hull_meV_per_atom": 5, "magnetic_order": "antiferromagnetic"}, "notes_on_the_results": {"notes": ["The slab, or the cell that it's set against, may not have kept the crystal's state of spins and orbitals. So its figures are unreliable, and none is given as a value.", "The cut breaks 23.9 Ti–In (3.02 to 3.04 Å), 8.0 Ti–Al (2.81 Å), 8.0 Ti–Ti (2.92 Å), 6.0 In–In (2.92 Å) and 2.0 Al–Al (2.92 Å) bonds per nm², for the two new faces together.", "The remaining notes are on the crystal's structure and ground state.", "In its magnetic order, a distortion strains the crystal by up to 0.4%, which is averaged out in the structure that is given."], "on_the_method": {"known_error": "None applies, since it gives no value."}}, "run_times": {"this_property": ["The learned potential PET-OMat, first guess at the structure, which DFT may not use (16 atoms): 10 s on 4 vCPUs (Intel Xeon).", "The learned potential PET-OMat, screening and relaxations of candidate slabs, 4 runs: from 35 s (at most 96 atoms, 1 face) to 2.3 min (at most 96 atoms, 12 faces) on 16 vCPUs (AMD EPYC), summing to 4.8 min.", "r²SCAN relaxation in a fixed cell, 6 runs (spin-polarised, cell with vacuum): from 55 s (16 atoms, 91 k-points, 5 steps) to 14 min (32 atoms, 39 k-points, 6 steps) on 16 vCPUs, summing to 43 min.", "r²SCAN single point, 9 runs (spin-polarised): from 36 s (16 atoms, 760 k-points) to 4.5 min (48 atoms, 57 k-points, cell with vacuum) on 16 vCPUs, summing to 21 min.", "Together these used 19 vCPU-hours.", "These runs were for 6 cuts of its faces together."]}}